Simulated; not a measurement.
{"material": "amorphous SiO₂/largely crystalline HfO₂ with an oxide layer of Ge, at 10.9×10¹⁴ cations/cm²", "family": "thinner and thicker dipole layers between amorphous silica and largely crystalline hafnia", "design": {"dopant": "Ge", "codopant": null, "share": 50, "cations": 12}, "added_cations_1e14_per_cm2": {"Ge": 10.88}, "method": "Learned potentials made this structure. NEP89 quenched the two films, and PET-MAD relaxed them, and then, with every mass set to 25 u, melted the middle of the stack at 5000 K, held it at 3200 K for 4.5 ps, cooled it to 1400 K in 9 ps and then to 100 K, and relaxed it. r²SCAN at 500 eV (PAW, Γ point, dipole correction) then relaxed it for up to 12 steps, towards 0.12 eV/Å. Atoms tagged 0 stayed where the potentials put them, and those tagged 2 moved as one body. The undoped stacks' and crystalline oxides' values were calculated beforehand in the DFT code, with the same PAW files. A threshold shift is the vacuum step of a blank, which is the same stack with a layer of HfO₂, less this stack's. The blank's layer has as many cations as this one. What HSE06 adds to the blank is taken from a blank with eight. No cell was tested for whether bonds still join the silica to the hafnia.", "check_against_measurements": "At this dose the method failed its check. With La, Al and Y, mean shifts from the blank were 0.37 V off, where predicting no shift gives 0.29, though the three came out in the measured order. From the stack with no layer, which wasn't the check's zero, they were 0.20 V off. The measured values were interpolated or scaled from other doses, and the other elements and quantities are unchecked at this one. No measured shift was compared for Ge.", "limits": "There is no silicon channel, gate metal or fixed charge, and the layer was put at the interface by hand. The potentials have no explicit long-range electrostatics. PET-MAD's energies favour large dipoles more than r²SCAN's do, so it probably exaggerates differences between layers. The slab's free faces can set its gap. The melt's height is fixed by an assumed volume for each oxide, which the added thickness mostly repeats.", "note": "This is one small glass. Its step scatters from glass to glass by 0.6 to 1.2 V, depending on the layer, so only the mean of many is a prediction. A state's shares are as the DFT code divides it among the atoms, and another division would give other shares.", "zero_of_the_shifts": "The blank only adds HfO₂ to HfO₂, which should shift nothing, yet its vacuum step lies 0.41 ± 0.05 V from that of the stack with no layer, for an unknown cause. So the zero of these shifts is unsure by about that much, and those from the blank were mostly more negative than the measured ones. This layer's mean shift is negative from the blank and positive from the stack with no layer, so the calculation doesn't show which way it moves a threshold.", "threshold_shift_of_all_cells_V": {"mean": -0.323, "standard_error": 0.074, "cells": 127, "mean_from_the_stack_with_no_layer": 0.088}, "r2SCAN": {"vacuum_step_hafnia_less_silica_eV": -1.412, "slab_gap_eV": 3.528, "highest_filled_state_shares": {"O": 0.95, "Si": 0.0, "Hf": 0.05, "Ge": 0.0}, "lowest_empty_state_shares": {"O": 0.58, "Si": 0.01, "Hf": 0.12, "Ge": 0.3}, "threshold_shift_V": 0.073, "largest_force_left_eV_per_angstrom": 0.099, "dopants": {"Ge": {"effective_coordination_number": 4.07, "oxygen_bond_angstrom": 1.765, "share_of_its_oxygens_on_Si": 0.14, "share_of_its_oxygens_on_Hf": 0.59}}, "Si_O_Si_bridges": 44, "oxygens_on_one_Si": 8, "O_O_bonds": 0}, "structure_from_the_learned_potentials": {"cell_angstrom": [10.5, 10.5, 30.0], "elements": "O O O O O O O O O O Si O O Si O Si O Si Si Si O O Si O Si Si O O O O O O O O O Si Si Si Si O O O O Si Si Si Si O O O O O O Si O Si Si Si O Si Si O O O Si O O O O O O O Hf O O Hf O O O Hf Hf O Hf O Hf Hf Hf Hf O Hf O O Hf O O O Hf Hf Hf O O O O O O O O O O O O Hf Hf O Hf Hf O O O Hf O O Hf O O O O O Hf O O O O O O Hf O O Hf O O O O Hf O O Ge Ge O Ge O Ge O O O Ge Ge O Ge Ge O O O O O Ge O O O Ge O O Ge O O O O O O Ge", "tags": "000000101001100110010111001110000001011111110011010100101011101010111111111211222211112211212122112222211112221211221211111121212122122122112222111111111111111111111111111111111111", "positions_angstrom": [[5.554, 1.892, 6.014], [6.562, 4.452, 5.506], [10.26, 9.547, 7.451], [0.335, 1.472, 8.57], [4.855, 10.169, 7.378], [3.696, 0.195, 5.038], [9.324, 7.474, 12.486], [0.95, 10.071, 5.125], [1.313, 8.071, 11.866], [6.982, 8.707, 7.479], [5.445, 3.518, 6.308], [3.108, 7.053, 13.296], [4.582, 1.05, 11.268], [2.313, 3.588, 5.942], [0.058, 5.784, 7.717], [3.557, 7.5, 9.506], [1.479, 5.351, 12.039], [0.138, 5.9, 6.102], [1.889, 1.726, 8.174], [5.387, 5.479, 14.147], [4.656, 7.613, 8.284], [2.126, 6.882, 9.045], [1.63, 6.755, 12.821], [8.238, 3.922, 9.33], [2.177, 0.62, 5.498], [10.296, 10.442, 8.78], [8.543, 4.998, 11.673], [2.124, 0.233, 11.657], [8.22, 2.197, 11.283], [8.821, 9.131, 5.421], [3.919, 3.954, 5.85], [5.776, 3.847, 7.898], [0.394, 7.495, 5.753], [2.238, 0.575, 7.106], [6.264, 9.827, 5.238], [5.504, 10.192, 11.205], [7.304, 8.705, 5.866], [3.026, 1.444, 11.019], [0.762, 5.974, 9.152], [10.024, 6.516, 10.108], [8.852, 0.202, 9.547], [6.091, 5.125, 10.017], [3.126, 8.947, 10.098], [1.367, 4.002, 11.151], [7.601, 5.665, 5.948], [6.919, 4.729, 8.702], [8.44, 0.592, 11.091], [4.945, 9.121, 12.268], [7.612, 5.646, 7.571], [4.411, 6.814, 10.698], [9.173, 5.46, 5.502], [9.547, 10.393, 12.066], [2.057, 3.175, 7.489], [10.387, 9.056, 5.909], [0.656, 9.567, 9.81], [5.102, 0.3, 5.894], [5.914, 6.322, 11.083], [5.566, 8.991, 8.244], [1.415, 4.57, 9.637], [1.776, 9.318, 10.923], [8.843, 3.614, 10.826], [7.103, 7.134, 5.411], [4.336, 4.262, 13.942], [1.957, 2.213, 5.076], [8.826, 6.565, 11.251], [1.336, 4.87, 5.592], [5.712, 9.544, 9.734], [5.824, 6.031, 12.68], [2.509, 2.904, 11.549], [10.41, 3.313, 11.166], [2.864, 1.532, 9.416], [7.015, 0.048, 11.624], [4.313, 8.447, 13.982], [3.73, 0.378, 18.343], [0.985, 10.465, 16.788], [1.347, 7.26, 23.43], [6.674, 4.908, 14.927], [8.294, 1.832, 21.361], [8.347, 5.894, 24.906], [10.097, 4.595, 24.534], [4.85, 2.01, 23.433], [4.85, 5.891, 24.902], [10.285, 5.523, 20.791], [8.248, 9.899, 20.762], [2.676, 2.842, 20.458], [7.458, 8.349, 19.913], [6.595, 9.843, 24.532], [6.6, 4.598, 24.533], [1.278, 7.077, 21.166], [6.575, 0.892, 20.846], [6.596, 8.371, 23.14], [1.232, 1.792, 21.248], [1.346, 2.009, 23.434], [8.232, 7.098, 21.356], [1.346, 8.7, 24.955], [8.345, 0.642, 24.909], [3.96, 0.259, 16.287], [9.961, 0.655, 20.736], [10.095, 9.845, 24.533], [3.098, 3.12, 23.148], [10.098, 3.121, 23.146], [8.344, 8.7, 24.952], [4.851, 3.451, 24.959], [7.486, 2.186, 14.393], [7.031, 1.35, 18.998], [2.658, 6.296, 18.838], [8.636, 4.527, 21.248], [4.844, 0.641, 24.905], [10.097, 8.37, 23.143], [3.097, 8.372, 23.143], [9.716, 4.29, 18.916], [8.347, 7.259, 23.427], [3.197, 6.235, 20.769], [5.193, 5.994, 17.998], [4.846, 7.259, 23.428], [3.098, 4.595, 24.535], [0.442, 9.608, 19.99], [1.348, 5.89, 24.903], [6.709, 4.033, 19.295], [6.953, 5.397, 21.018], [9.924, 1.352, 18.881], [8.474, 5.878, 16.903], [7.242, 0.328, 15.057], [10.182, 6.906, 19.024], [8.348, 3.452, 24.959], [7.532, 6.266, 19.258], [10.094, 5.842, 22.947], [5.931, 1.006, 16.549], [8.347, 2.008, 23.434], [4.167, 4.416, 20.22], [1.347, 3.448, 24.962], [3.09, 0.593, 22.948], [1.933, 3.114, 18.643], [3.097, 5.844, 22.948], [10.093, 0.592, 22.949], [3.575, 6.719, 17.03], [4.847, 8.699, 24.956], [6.594, 0.593, 22.948], [1.344, 8.122, 19.22], [4.803, 1.89, 21.188], [1.344, 0.64, 24.907], [6.599, 5.843, 22.945], [6.6, 3.122, 23.145], [3.096, 9.846, 24.533], [3.404, 1.964, 15.524], [3.278, 4.866, 16.359], [9.474, 9.069, 13.238], [5.022, 4.454, 18.68], [8.007, 9.292, 14.126], [3.181, 3.643, 15.109], [1.575, 3.754, 14.416], [4.311, 9.369, 19.001], [5.09, 6.765, 21.216], [0.452, 9.334, 14.149], [4.918, 6.789, 15.078], [1.024, 8.963, 15.801], [0.553, 3.753, 17.787], [0.782, 6.502, 14.227], [8.074, 4.825, 18.255], [7.878, 3.7, 15.106], [8.161, 8.595, 18.119], [0.647, 5.176, 16.737], [10.483, 2.606, 16.606], [1.582, 4.537, 20.899], [7.641, 3.413, 16.986], [10.106, 0.977, 17.204], [4.848, 3.004, 17.767], [3.201, 8.499, 20.038], [9.99, 8.071, 16.155], [0.438, 4.948, 14.988], [1.84, 7.992, 17.173], [5.767, 9.518, 20.006], [9.219, 7.359, 17.502], [5.323, 9.965, 14.917], [8.655, 0.498, 16.406], [4.553, 8.568, 17.451], [2.851, 9.283, 15.208], [9.359, 4.365, 14.544], [7.329, 7.15, 10.833], [6.423, 2.194, 17.687]]}, "structure_after_r2SCAN": {"cell_angstrom": [10.5, 10.5, 30.0], "elements": "O O O O O O O O O O Si O O Si O Si O Si Si Si O O Si O Si Si O O O O O O O O O Si Si Si Si O O O O Si Si Si Si O O O O O O Si O Si Si Si O Si Si O O O Si O O O O O O O Hf O O Hf O O O Hf Hf O Hf O Hf Hf Hf Hf O Hf O O Hf O O O Hf Hf Hf O O O O O O O O O O O O Hf Hf O Hf Hf O O O Hf O O Hf O O O O O Hf O O O O O O Hf O O Hf O O O O Hf O O Ge Ge O Ge O Ge O O O Ge Ge O Ge Ge O O O O O Ge O O O Ge O O Ge O O O O O O Ge", "tags": "000000101001100110010111001110000001011111110011010100101011101010111111111211222211112211212122112222211112221211221211111121212122122122112222111111111111111111111111111111111111", "positions_angstrom": [[5.554, 1.892, 6.014], [6.562, 4.452, 5.506], [10.26, 9.547, 7.451], [0.335, 1.472, 8.57], [4.855, 10.169, 7.378], [3.696, 0.195, 5.038], [9.328, 7.564, 12.462], [0.95, 10.071, 5.125], [1.381, 8.098, 11.836], [6.982, 8.707, 7.479], [5.445, 3.518, 6.308], [3.169, 7.196, 13.388], [4.634, 1.098, 11.227], [2.313, 3.588, 5.942], [0.058, 5.784, 7.717], [3.561, 7.513, 9.503], [1.691, 5.413, 12.01], [0.138, 5.9, 6.102], [1.889, 1.726, 8.174], [5.582, 5.624, 14.156], [4.656, 7.613, 8.284], [2.132, 6.898, 9.046], [1.738, 6.816, 12.813], [8.243, 3.95, 9.358], [2.177, 0.62, 5.498], [10.296, 10.442, 8.78], [8.542, 5.062, 11.685], [2.186, 0.253, 11.65], [8.308, 2.233, 11.284], [8.821, 9.131, 5.421], [3.919, 3.954, 5.85], [5.776, 3.847, 7.898], [0.394, 7.495, 5.753], [2.238, 0.575, 7.106], [6.264, 9.827, 5.238], [5.565, 10.248, 11.173], [7.304, 8.705, 5.866], [3.069, 1.47, 11.001], [0.776, 5.981, 9.144], [10.064, 6.528, 10.123], [8.865, 0.197, 9.563], [6.091, 5.164, 10.008], [3.156, 8.983, 10.051], [1.441, 4.059, 11.156], [7.601, 5.665, 5.948], [6.919, 4.729, 8.702], [8.496, 0.628, 11.103], [4.996, 9.183, 12.231], [7.612, 5.646, 7.571], [4.427, 6.861, 10.709], [9.173, 5.46, 5.502], [9.61, 10.455, 12.084], [2.057, 3.175, 7.489], [10.387, 9.056, 5.909], [0.677, 9.59, 9.812], [5.102, 0.3, 5.894], [5.948, 6.385, 11.053], [5.566, 8.991, 8.244], [1.437, 4.58, 9.625], [1.822, 9.352, 10.898], [8.883, 3.677, 10.851], [7.103, 7.134, 5.411], [4.569, 4.369, 14.009], [1.957, 2.213, 5.076], [8.848, 6.623, 11.242], [1.336, 4.87, 5.592], [5.774, 9.57, 9.72], [5.91, 6.168, 12.663], [2.556, 2.927, 11.531], [10.453, 3.44, 11.239], [2.872, 1.533, 9.406], [7.062, 0.109, 11.641], [4.45, 8.568, 13.979], [3.91, 0.529, 18.373], [1.121, 10.6, 16.766], [1.673, 7.481, 23.451], [6.928, 5.124, 14.887], [8.608, 2.031, 21.375], [8.672, 6.116, 24.927], [10.423, 4.816, 24.556], [5.175, 2.232, 23.454], [5.175, 6.113, 24.923], [10.579, 5.725, 20.832], [8.549, 10.087, 20.782], [2.929, 3.065, 20.44], [7.749, 8.539, 19.937], [6.921, 10.065, 24.553], [6.925, 4.82, 24.554], [1.581, 7.277, 21.191], [6.89, 1.087, 20.862], [6.921, 8.592, 23.161], [1.527, 1.996, 21.264], [1.672, 2.23, 23.456], [8.556, 7.292, 21.371], [1.671, 8.921, 24.976], [8.671, 0.863, 24.931], [4.128, 0.386, 16.311], [10.265, 0.855, 20.752], [10.421, 10.067, 24.554], [3.424, 3.342, 23.17], [10.423, 3.342, 23.168], [8.67, 8.922, 24.973], [5.176, 3.672, 24.981], [7.55, 2.32, 14.407], [7.312, 1.561, 19.012], [2.953, 6.486, 18.866], [8.941, 4.726, 21.299], [5.169, 0.863, 24.926], [10.423, 8.592, 23.164], [3.423, 8.593, 23.164], [9.932, 4.446, 18.924], [8.672, 7.48, 23.449], [3.512, 6.461, 20.793], [5.464, 6.135, 17.96], [5.172, 7.481, 23.45], [3.424, 4.816, 24.556], [0.725, 9.795, 20.005], [1.673, 6.112, 24.924], [6.976, 4.231, 19.335], [7.265, 5.59, 21.047], [10.178, 1.514, 18.888], [8.696, 6.041, 16.915], [7.378, 0.449, 15.063], [10.492, 7.059, 19.034], [8.674, 3.673, 24.981], [7.816, 6.458, 19.276], [10.42, 6.064, 22.969], [6.107, 1.083, 16.61], [8.673, 2.23, 23.456], [4.434, 4.623, 20.238], [1.672, 3.67, 24.984], [3.415, 0.814, 22.97], [2.142, 3.321, 18.653], [3.423, 6.065, 22.97], [10.418, 0.814, 22.971], [3.816, 6.874, 17.053], [5.172, 8.921, 24.977], [6.92, 0.815, 22.97], [1.623, 8.312, 19.237], [5.153, 2.109, 21.22], [1.67, 0.862, 24.928], [6.924, 6.064, 22.966], [6.925, 3.343, 23.167], [3.421, 10.068, 24.554], [3.61, 2.114, 15.578], [3.471, 5.027, 16.392], [9.591, 9.124, 13.253], [5.3, 4.625, 18.709], [8.177, 9.388, 14.212], [3.384, 3.789, 15.163], [1.801, 3.882, 14.426], [4.582, 9.551, 19.018], [5.418, 6.974, 21.223], [0.603, 9.395, 14.113], [5.097, 6.932, 15.076], [1.211, 9.106, 15.782], [0.739, 3.89, 17.786], [0.802, 6.545, 14.143], [8.306, 4.991, 18.265], [8.031, 3.824, 15.096], [8.502, 8.78, 18.167], [0.826, 5.301, 16.717], [10.692, 2.737, 16.603], [1.868, 4.736, 20.937], [7.819, 3.575, 16.973], [10.264, 1.127, 17.203], [5.096, 3.159, 17.825], [3.493, 8.668, 20.072], [10.234, 8.155, 16.148], [0.596, 5.017, 14.982], [2.082, 8.17, 17.191], [6.054, 9.725, 19.992], [9.492, 7.49, 17.532], [5.453, 10.12, 14.883], [8.787, 0.702, 16.421], [4.804, 8.749, 17.46], [3.004, 9.443, 15.201], [9.559, 4.345, 14.52], [7.365, 7.199, 10.766], [6.647, 2.318, 17.677]]}, "run_times": ["melt and quench of 2 cells with the learned potential PET-MAD, 64 runs (180 atoms): 3,212 to 9,440 s each on 4 vCPUs (AMD EPYC, Intel Xeon).", "r²SCAN relaxation, 128 runs (180 atoms): 86 to 940 s each on 16 vCPUs (AMD EPYC, Intel Xeon).", "HSE06 single point, 4 runs (180 atoms): 495 to 1,134 s each on 16 vCPUs (AMD EPYC)."]}